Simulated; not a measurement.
{"formula": "Sc5SnSe4", "space_group": "I4/m", "property": "Bader charges", "method": {"name": "r²SCAN, with Bader's analysis of the density", "program": "our DFT code", "known_error": "In our tests on over 100 crystals, our DFT code's and VASP's mean charges of an element differed by 0.01 e in the median, and by about 0.3 e at most, in perchlorates, where our DFT code's match a calculation with all the electrons."}, "notes": ["A Bader charge is not an oxidation state: in a salt it's usually smaller, and in an alloy it also counts how the atoms share the space.", "Our own script averages the atoms' charges, and gives any maximum of the density on a bond between two like atoms of a non-metal or metalloid to those atoms.", "Electrons between the atoms, as in an electride, count as an atom's unless the density has a maximum there.", "The values leave out spin–orbit coupling."], "values": {"mean_charges_e": {"Sc": 1.58, "Sn": -1.79, "Se": -1.53}, "mean_basin_volumes_Å3": {"Sc": 11.8, "Sn": 35.4, "Se": 30.0}}, "structure": {"cell": {"a": 8.779, "c": 5.565}, "sites": [["Sc", "2a", 0, 0, 0], ["Sc", "8h", 0.1946, 0.3995, 0], ["Sn", "2b", 0, 0, 0.5], ["Se", "8h", 0.1018, 0.6992, 0]], "relaxed_in": "r²SCAN", "starting_structure": "a calculated one from the Alexandria database"}, "ground_state": {"method": "r²SCAN", "program": "our DFT code", "energy_above_hull_meV_per_atom": 48, "magnetic_order": "none"}, "run_times": {"this_property": ["Our DFT code, r²SCAN single point with Bader charges (10 atoms, 384 k-points): 27 s on 4 vCPUs (AMD EPYC)."]}}